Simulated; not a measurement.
{"series": "added X (7.6 per nm², or 1/2 for each (1×1) cell of the unreconstructed face), on bare Pd(111)", "what_changes": "the halogen X", "about": "These values are gathered from the members' own records, and the series may have further members that aren't given here. A pair of members is compared in the methods that have both. The methods disagree on it if two put it in opposite orders, each by more than any stated margin, and it's otherwise too close to tell if one is within that margin. Signs are counted likewise. A percentage is null where the mean size is within the margin. Agreement between methods doesn't show that they're right.", "quantities": [{"quantity": "the mean energy of 1/2 X₂(g) → X(surface), in eV", "methods_and_checks": ["r²SCAN+rVV10, on the lowest structures that a search on learned potentials and DFT's relaxations found. A mean or a change counts from the starting surface. RPBE and rev-vdW-DF2 are single points on the r²SCAN+rVV10 structures and lattice, and of those only rev-vdW-DF2 has dispersion. The cell keeps the untreated lattice, so a modified layer can be strained. Energies have no zero-point, thermal or spin–orbit terms, and none is a barrier. Against measurements, r²SCAN+rVV10 overbound atoms on metals by a mean 12% of their bonds (28% for halogens), where RPBE erred by 5%, and its shifts of levels were off by 38%. Both missed our marks."], "members": [{"member": "F", "note": "Back bonds broken in the cell: 5. Added atoms that lie beneath a neighbour: 0. Atoms other than H, N, O, S and halogens that lie over 1.2 Å from the starting places that they best match: 1 Pd (up to 2.0 Å; 1 lifted by over 1.5 Å, and at most 1.9). Its own record lists a doubt.", "r²SCAN+rVV10": -2.38, "RPBE": -1.75, "rev-vdW-DF2": -2.06}, {"member": "Cl", "note": "The added atoms lie on the surface, and break none of its back bonds. Its own record lists a doubt.", "r²SCAN+rVV10": -1.7, "RPBE": -0.89, "rev-vdW-DF2": -1.46}, {"member": "Br", "note": "Back bonds broken in the cell: 8. Added atoms that lie beneath a neighbour: 0. Atoms other than H, N, O, S and halogens that lie over 1.2 Å from the starting places that they best match: 1 Pd (up to 5.4 Å; 1 lifted by over 1.5 Å, and at most 2.4). New bonds among the surface's own atoms: 1 Pd–Pd. A structure with no broken back bond, and no added atom beneath a neighbour, is within 0.01 eV for each added atom, which is too near to rank. Its own record lists a doubt.", "r²SCAN+rVV10": -1.58, "RPBE": -0.78, "rev-vdW-DF2": -1.35}, {"member": "I", "note": "Back bonds broken in the cell: 8. Added atoms that lie beneath a neighbour: 0. Atoms other than H, N, O, S and halogens that lie over 1.2 Å from the starting places that they best match: 1 Pd (up to 4.5 Å; 1 lifted by over 1.5 Å, and at most 2.4). New bonds among the surface's own atoms: 1 Pd–Pd. Its own record lists a doubt.", "r²SCAN+rVV10": -1.58, "RPBE": -0.78, "rev-vdW-DF2": -1.41}], "agreement": {"margin": 0.03, "all methods": {"on_each_member's_sign": {"agree": 4, "disagree": 0}, "on_each_pair's_order": {"agree": 5, "disagree": 0, "too_close_to_tell": 1}}, "RPBE against r²SCAN+rVV10": {"on_each_member's_sign": {"agree": 4, "disagree": 0}, "on_each_pair's_order": {"agree": 5, "disagree": 0, "too_close_to_tell": 1}, "mean_difference": 0.76, "mean_absolute_difference_as_percent_of_the_mean_size": 42.0, "mean_absolute_difference_in_changes_between_members_as_percent_of_their_mean_size": 21.4}, "rev-vdW-DF2 against r²SCAN+rVV10": {"on_each_member's_sign": {"agree": 4, "disagree": 0}, "on_each_pair's_order": {"agree": 5, "disagree": 0, "too_close_to_tell": 1}, "mean_difference": 0.24, "mean_absolute_difference_as_percent_of_the_mean_size": 13.3, "mean_absolute_difference_in_changes_between_members_as_percent_of_their_mean_size": 18.3}}}, {"quantity": "the change of the work function, in eV", "methods_and_checks": [{"for": ["F", "Br", "I"], "about": "r²SCAN+rVV10, on the lowest structures that a search on learned potentials and DFT's relaxations found. A mean or a change counts from the starting surface. RPBE and rev-vdW-DF2 are single points on the r²SCAN+rVV10 structures and lattice, and of those only rev-vdW-DF2 has dispersion. The cell keeps the untreated lattice, so a modified layer can be strained. Energies have no zero-point, thermal or spin–orbit terms, and none is a barrier. Against measurements, r²SCAN+rVV10 overbound atoms on metals by a mean 12% of their bonds (28% for halogens), where RPBE erred by 5%, and its shifts of levels were off by 38%. Both missed our marks. A rebuilt layer's shift of levels depends on the structure that its search ended in, which all the methods share. In 76 such layers a second search moved it by a mean 22% (0.24 eV) in r²SCAN+rVV10, and by up to 2 eV, with a change of sign. It moved 78 plain overlayers' shifts by a mean 4%, and seven of those by 0.05 to 0.5 eV."}, {"for": ["Cl"], "about": "r²SCAN+rVV10, on the lowest structures that a search on learned potentials and DFT's relaxations found. A mean or a change counts from the starting surface. RPBE and rev-vdW-DF2 are single points on the r²SCAN+rVV10 structures and lattice, and of those only rev-vdW-DF2 has dispersion. The cell keeps the untreated lattice, so a modified layer can be strained. Energies have no zero-point, thermal or spin–orbit terms, and none is a barrier. Against measurements, r²SCAN+rVV10 overbound atoms on metals by a mean 12% of their bonds (28% for halogens), where RPBE erred by 5%, and its shifts of levels were off by 38%. Both missed our marks."}], "members": [{"member": "F", "note": "Its own record lists a doubt.", "r²SCAN+rVV10": 1.38, "RPBE": 1.27, "rev-vdW-DF2": 1.21}, {"member": "Cl", "note": "Its own record lists a doubt.", "r²SCAN+rVV10": 1.07, "RPBE": 0.91, "rev-vdW-DF2": 0.72}, {"member": "Br", "note": "Its own record lists a doubt.", "r²SCAN+rVV10": 0.25, "RPBE": 0.15, "rev-vdW-DF2": 0.0}, {"member": "I", "note": "Its own record lists a doubt.", "r²SCAN+rVV10": 0.48, "RPBE": 0.41, "rev-vdW-DF2": 0.17}], "agreement": {"margin": 0.03, "all methods": {"on_each_member's_sign": {"agree": 3, "disagree": 0, "too_close_to_tell": 1}, "on_each_pair's_order": {"agree": 6, "disagree": 0}}, "RPBE against r²SCAN+rVV10": {"on_each_member's_sign": {"agree": 4, "disagree": 0}, "on_each_pair's_order": {"agree": 6, "disagree": 0}, "mean_difference": -0.11, "mean_absolute_difference_as_percent_of_the_mean_size": 13.8, "mean_absolute_difference_in_changes_between_members_as_percent_of_their_mean_size": 7.0}, "rev-vdW-DF2 against r²SCAN+rVV10": {"on_each_member's_sign": {"agree": 3, "disagree": 0, "too_close_to_tell": 1}, "on_each_pair's_order": {"agree": 6, "disagree": 0}, "mean_difference": -0.27, "mean_absolute_difference_as_percent_of_the_mean_size": 34.0, "mean_absolute_difference_in_changes_between_members_as_percent_of_their_mean_size": 15.1}}}, {"quantity": "the energy to take off Pd(g), in eV", "methods_and_checks": ["r²SCAN+rVV10. Each value is one local removal from the lowest structure that a search found, with ligands from within 5 Å. What stays behind was only relaxed, so a value is an upper bound, and can jump by several eV between members with the atom that was within reach and how well its hole heals. All the methods share those structures, so their agreement doesn't make such a jump a trend in etching. None has been checked against a measurement. RPBE and rev-vdW-DF2 are single points on the r²SCAN+rVV10 structures and lattice, and of those only rev-vdW-DF2 has dispersion. The cell keeps the untreated lattice, so a modified layer can be strained. Energies have no zero-point, thermal or spin–orbit terms, and none is a barrier."], "members": [{"member": "F", "note": "Bonds cut: 8 Pd–Pd and 1 Pd–F. Its own record lists a doubt.", "r²SCAN+rVV10": 4.92, "RPBE": 3.16, "rev-vdW-DF2": 4.36}, {"member": "Cl", "note": "Bonds cut: 9 Pd–Pd and 1 Pd–Cl. Its own record lists a doubt.", "r²SCAN+rVV10": 4.84, "RPBE": 3.21, "rev-vdW-DF2": 4.36}, {"member": "Br", "note": "Bonds cut: 8 Pd–Pd and 2 Pd–Br. Its own record lists a doubt.", "r²SCAN+rVV10": 4.83, "RPBE": 3.15, "rev-vdW-DF2": 4.28}], "agreement": {"margin": 0.03, "all methods": {"on_each_member's_sign": {"agree": 3, "disagree": 0}, "on_each_pair's_order": {"agree": 0, "disagree": 1, "too_close_to_tell": 2}}, "RPBE against r²SCAN+rVV10": {"on_each_member's_sign": {"agree": 3, "disagree": 0}, "on_each_pair's_order": {"agree": 0, "disagree": 1, "too_close_to_tell": 2}, "mean_difference": -1.69, "mean_absolute_difference_as_percent_of_the_mean_size": 34.7, "mean_absolute_difference_in_changes_between_members_as_percent_of_their_mean_size": 144.4}, "rev-vdW-DF2 against r²SCAN+rVV10": {"on_each_member's_sign": {"agree": 3, "disagree": 0}, "on_each_pair's_order": {"agree": 1, "disagree": 0, "too_close_to_tell": 2}, "mean_difference": -0.53, "mean_absolute_difference_as_percent_of_the_mean_size": 10.9, "mean_absolute_difference_in_changes_between_members_as_percent_of_their_mean_size": 88.9}}}, {"quantity": "the energy to take off PdX₂(g), in eV", "methods_and_checks": ["r²SCAN+rVV10. Each value is one local removal from the lowest structure that a search found, with ligands from within 5 Å. What stays behind was only relaxed, so a value is an upper bound, and can jump by several eV between members with the atom that was within reach and how well its hole heals. All the methods share those structures, so their agreement doesn't make such a jump a trend in etching. None has been checked against a measurement. RPBE and rev-vdW-DF2 are single points on the r²SCAN+rVV10 structures and lattice, and of those only rev-vdW-DF2 has dispersion. The cell keeps the untreated lattice, so a modified layer can be strained. Energies have no zero-point, thermal or spin–orbit terms, and none is a barrier."], "members": [{"member": "F", "note": "Bonds cut: 8 Pd–Pd and 4 Pd–F. It had 1 of its 2 ligands, and took 1 from other atoms. Its own record lists a doubt.", "r²SCAN+rVV10": 3.98, "RPBE": 2.05, "rev-vdW-DF2": 3.38}, {"member": "Cl", "note": "Bonds cut: 9 Pd–Pd and 7 Pd–Cl. It had 1 of its 2 ligands, but by the net change it left 1 of those behind, and took 2 from other atoms. With the rest in its lowest known form it would be 3.59 eV in r²SCAN+rVV10, by a run with a doubt. Its own record lists a doubt.", "r²SCAN+rVV10": 3.76, "RPBE": 1.17, "rev-vdW-DF2": 3.36}, {"member": "Br", "note": "Bonds cut: 1 Pd–Pd and 6 Pd–Br. It had 2 of its 2 ligands already. Its own record lists a doubt.", "r²SCAN+rVV10": 3.13, "RPBE": 0.84, "rev-vdW-DF2": 2.74}, {"member": "I", "note": "Bonds cut: 2 Pd–Pd and 2 Pd–I. It had 2 of its 2 ligands already. Its own record lists a doubt.", "r²SCAN+rVV10": 2.97, "RPBE": 1.07, "rev-vdW-DF2": 2.72}], "agreement": {"margin": 0.03, "all methods": {"on_each_member's_sign": {"agree": 4, "disagree": 0}, "on_each_pair's_order": {"agree": 4, "disagree": 1, "too_close_to_tell": 1}}, "RPBE against r²SCAN+rVV10": {"on_each_member's_sign": {"agree": 4, "disagree": 0}, "on_each_pair's_order": {"agree": 5, "disagree": 1}, "mean_difference": -2.18, "mean_absolute_difference_as_percent_of_the_mean_size": 62.9, "mean_absolute_difference_in_changes_between_members_as_percent_of_their_mean_size": 66.4}, "rev-vdW-DF2 against r²SCAN+rVV10": {"on_each_member's_sign": {"agree": 4, "disagree": 0}, "on_each_pair's_order": {"agree": 4, "disagree": 0, "too_close_to_tell": 2}, "mean_difference": -0.41, "mean_absolute_difference_as_percent_of_the_mean_size": 11.8, "mean_absolute_difference_in_changes_between_members_as_percent_of_their_mean_size": 29.0}}}]}